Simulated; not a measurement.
{"formula": "DyGa3", "space_group": "R-3m", "property": "orbital make-up of the electronic states", "method": {"name": "r²SCAN, with Löwdin's projections of the states", "program": "our DFT code", "known_error": "In our tests on 61 crystals, our DFT code and VASP agreed within 0.05 eV on a centre and 1 point on a share nine times in ten, but another choice of orbitals often changes a share by 10 to 60% of itself, and typically moves a centre by 0.1 eV, or by 0.3 for an early metal's d and 0.7 for a metal's p."}, "notes": ["Our DFT code projects the states on free atoms' orbitals, made orthogonal by Löwdin's method, and our own script averages over energy, so counts and shares are approximate.", "A shell's centre is the mean energy of the middle 80% of its filled states, over all its element's atoms, and its marks are the means around their 10% and 90% points. Its count includes its share of the bonds, so a formally empty shell has one too.", "Energies are from the Fermi level, and states are counted down to −17 eV. A shell may have gaps between its marks, so its centre is a mean and needn't be a level. Weight in a distant band can pull a mark far out, and the centre too.", "Densities of states are of both spins, and are converged to about 5%, except beside narrow peaks and in dips. Those at the Fermi level are averaged over about 0.1 eV, so beside a steep edge they take in its tail.", "The rest of the states lies in shells that aren't named, such as most elements' outer s, or in no orbital, as between the atoms. Most metals' empty p shells aren't projected on, so their neighbours' counts and shares take in part of that weight.", "The d shell of Dy is wide enough to take in part of the neighbours' states, so its weight in the filled states and at the Fermi level can be too high.", "The remaining notes are on the crystal's structure and ground state.", "Dy is calculated as trivalent, with its 4f electrons held in the core, so their moment and levels are left out. Its PAW file is pslibrary's, regenerated with an added f projector that was set by agreement with VASP."], "caution": "The crystal's structure or ground state is in some doubt; see the notes after the results.", "structure": {"cell": {"a": 6.181, "c": 27.403}, "sites": [["Dy", "6c", 0, 0, 0.1316], ["Dy", "6c", 0, 0, 0.2879], ["Ga", "18h", 0.1412, 0.8588, 0.4567], ["Ga", "18h", 0.1611, 0.8389, 0.0416]], "relaxed_in": "r²SCAN", "starting_structure": "a calculated one from the Materials Project"}, "values": {"filled_shells": {"Dy 5d": {"electrons_per_atom": 2.4, "centre_eV": -2.67, "lower_mark_eV": -6.8, "upper_mark_eV": -0.6}, "Ga 4s": {"electrons_per_atom": 1.1, "centre_eV": -6.25, "lower_mark_eV": -10.0, "upper_mark_eV": -2.3}, "Ga 4p": {"electrons_per_atom": 2.0, "centre_eV": -3.47, "lower_mark_eV": -8.4, "upper_mark_eV": -0.9}}, "states_at_the_fermi_level_per_eV_per_atom": 0.27, "mean_states_per_eV_per_atom_in_ranges_from_the_fermi_level": {"−1.5 to 0 eV": 0.4, "−0.3 to 0 eV": 0.24, "0 to 0.3 eV": 0.37, "0 to 1.5 eV": 0.33}, "shares_at_the_fermi_level_percent": {"Ga 4p": 49, "Dy 5d": 30, "Ga 4s": 18, "the rest": 3}, "states_at_the_fermi_level_per_eV_per_atom_of_its_element": {"Dy 5d": 0.32, "Ga 4s": 0.063, "Ga 4p": 0.17}}, "ground_state": {"method": "r²SCAN", "program": "our DFT code", "energy_above_hull_meV_per_atom": 10, "magnetic_order_without_4f_moments": "none"}, "notes_on_the_results": {"notes": ["Within 1.5 eV of the Fermi level the density of states, per eV and atom and averaged over about 0.1 eV, is highest (0.64) at −1.35 eV. It stays above half of that from −2.83 to −0.58 eV, which reaches beyond those 1.5 eV. Within 1.5 eV of the Fermi level it is lowest (0.22) at +0.65 eV.", "The remaining notes are on the crystal's structure and ground state.", "The crystal lies 10 meV per atom above another structure of this formula, one from the Materials Project in space group P6_3/mmc."]}, "run_times": {"this_property": ["Our DFT code, r²SCAN single point with density of states (16 atoms, 7×7×7 k-mesh, 13×13×13 k-mesh for the density of states): 55 s on 16 vCPUs (AMD EPYC)."]}}